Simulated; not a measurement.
{"material": "RuAl(110) on ZnTiO₃(0001) (ilmenite structure)", "family": "metal films on ceramics with which they would react", "design": {"metal": "RuAl(110)", "substrate": "ZnTiO3(0001)"}, "interface": "RuAl(110) on ZnTiO₃(0001) (ilmenite structure)", "metal_structure": "caesium chloride", "model": "A clean film on a clean face, at 0 K. It is strained to a common cell with at least six of its atoms to a layer, and never to a smaller one or a multiple of that, even where the two lattices match, so it usually meets the face at many different sites. The work of adhesion is the work to part them, or twice the metal's surface energy if that is less. The contact angle follows from it by the Young–Dupré equation.", "method": "r²SCAN+rVV10 with PAW at 450 eV, in the DFT code. The learned potential PET-MAD searched for the face's reconstruction and the film's placing, and DFT relaxed the lowest that it found, with the ceramic's lower half held and the film's outer layers rigid. There is no dipole correction. Each material's crystal and surface energy, and an insulator's band edges, were calculated once beforehand, and aren't among this design's timed runs.", "check_against_measurements": {"summary": "This method failed its check. On 45 pairs that would react, changes in the work of adhesion were 1.3 J/m² from those of liquid drops, mostly read at second hand, where 0.45 was allowed and predicting none gives 0.94. Under half of the large changes had the right sign. The drops' works were divided by 0.78, for temperature. A real drop lies on the products of its reaction, while this film lies on the unreacted crystal. The angle was not scored, and the height and any barrier are unchecked.", "properties": {}}, "warnings": ["There is no Hubbard U, and no spin unless the metal is a magnet, so electrons that pass to the oxide's cations are poorly described.", "The film is perfectly ordered, and none of its elements is let gather at a face. Its contact angle is only formal."], "work_of_adhesion_J_per_m2": 1.37, "work_to_part_J_per_m2": 1.37, "work_to_part_before_sides_relax_J_per_m2": 2.23, "work_to_part_by_PET_MAD_J_per_m2": 0.92, "given_back_as_sides_relax_J_per_m2": {"film": 0.31, "ceramic": 0.54}, "contact_angle_degrees": 119, "metal_surface_energy_J_per_m2": 2.7, "ceramic_surface_energy_mean_of_both_faces_J_per_m2": 0.95, "first_layer_above_highest_ceramic_atom_angstrom": 1.93, "first_layer_to_nearest_ceramic_atom": {"Al–Zn": {"least_angstrom": 2.72, "mean_angstrom": 2.85, "film_atoms": 7, "film_atoms_near_the_least": 7, "near_means_within_angstrom": 0.35}, "Al–O": {"least_angstrom": 1.98, "mean_angstrom": 2.55, "film_atoms": 7, "film_atoms_near_the_least": 3, "near_means_within_angstrom": 0.35}, "Al–Ti": {"least_angstrom": 3.36, "mean_angstrom": 3.71, "film_atoms": 7, "film_atoms_near_the_least": 3, "near_means_within_angstrom": 0.35}, "Ru–Zn": {"least_angstrom": 2.44, "mean_angstrom": 2.64, "film_atoms": 7, "film_atoms_near_the_least": 6, "near_means_within_angstrom": 0.35}, "Ru–O": {"least_angstrom": 2.48, "mean_angstrom": 3.01, "film_atoms": 7, "film_atoms_near_the_least": 3, "near_means_within_angstrom": 0.35}, "Ru–Ti": {"least_angstrom": 3.71, "mean_angstrom": 4.16, "film_atoms": 7, "film_atoms_near_the_least": 4, "near_means_within_angstrom": 0.35}}, "in_the_top_angstrom_of_a_cell_of_the_bare_face": "1 Zn and 3 O", "area_angstrom2": 88.7, "film_principal_strains": [0.0621, -0.0484], "angle_as_laid_between_film_shortest_in_plane_bond_and_face_shortest_repeat_degrees": 0.0, "k_mesh": [5, 2, 1], "electron_barrier_with_HSE06_edges_eV": 1.72, "ceramic_HSE06_gap_on_its_mesh_eV": 4.86, "barrier_range_over_the_middle_atoms_eV": 0.68, "barrier_definition": "The bulk's HSE06 conduction edge, lined up on the electrostatic potential at the slab's middle atoms, less the slab's r²SCAN+rVV10 Fermi level. The range is the span of those atoms' line-ups. That span is between single sites of a thin, relaxed slab, and isn't the mean's error. In 173 test designs the innermost atoms alone moved the mean by at most about 0.25 eV.", "bulk_HSE06_and_r2SCAN_edges_seconds_on_16_CPUs": 42, "crystals": ["ZnTiO₃ is indexed in R-3, with a = 5.060 Å, c = 13.821 Å, as DFT relaxed it. It started from the Materials Project's entry mp-14142, which PET-MAD relaxed first.", "RuAl is indexed in Pm-3m, with a = 2.977 Å, as DFT relaxed it. It started from the Crystallography Open Database's entry 1527371, which PET-MAD relaxed first."], "structure_relaxed_by_PET_MAD": {"cell_angstrom": [[5.06, 0.0, 0.0], [0.0, 17.527, 0.0], [0.0, 0.0, 27.09]], "elements": ["Zn", "Zn", "Zn", "Zn", "O", "O", "O", "O", "O", "O", "O", "O", "O", "O", "O", "O", "Ti", "Ti", "Ti", "Ti", "Ti", "Ti", "Ti", "Ti", "O", "O", "O", "O", "O", "O", "O", "O", "O", "O", "O", "O", "Zn", "Zn", "Zn", "Zn", "Zn", "Zn", "Zn", "Zn", "O", "O", "O", "O", "O", "O", "O", "O", "O", "O", "O", "O", "Ti", "Ti", "Ti", "Ti", "Ti", "Ti", "Ti", "Ti", "O", "O", "O", "O", "O", "O", "O", "O", "O", "O", "O", "O", "Zn", "Zn", "Zn", "Zn", "Al", "Al", "Al", "Al", "Al", "Al", "Al", "Ru", "Ru", "Ru", "Ru", "Ru", "Ru", "Ru", "Al", "Al", "Al", "Al", "Al", "Al", "Al", "Ru", "Ru", "Ru", "Ru", "Ru", "Ru", "Ru", "Al", "Al", "Al", "Al", "Al", "Al", "Al", "Ru", "Ru", "Ru", "Ru", "Ru", "Ru", "Ru", "Al", "Al", "Al", "Al", "Al", "Al", "Al", "Ru", "Ru", "Ru", "Ru", "Ru", "Ru", "Ru"], "positions_angstrom": [[0.001, 0.003, 5.5], [2.53, 4.385, 5.5], [0.001, 8.767, 5.5], [2.53, 13.149, 5.5], [0.886, 1.63, 5.746], [3.416, 6.012, 5.746], [0.886, 10.393, 5.746], [3.416, 14.775, 5.746], [0.681, 4.337, 5.747], [3.211, 8.719, 5.747], [0.681, 13.1, 5.747], [3.211, 17.482, 5.747], [3.498, 2.807, 5.749], [0.969, 7.189, 5.749], [3.498, 11.571, 5.749], [0.969, 15.952, 5.749], [2.531, 1.464, 6.578], [0.001, 5.846, 6.578], [2.531, 10.228, 6.578], [0.001, 14.61, 6.578], [5.059, 2.924, 7.065], [2.53, 7.306, 7.065], [5.059, 11.687, 7.065], [2.53, 16.069, 7.065], [1.673, 2.784, 7.934], [4.202, 7.166, 7.934], [1.673, 11.547, 7.934], [4.202, 15.929, 7.934], [4.108, 1.545, 7.933], [1.578, 5.926, 7.933], [4.108, 10.308, 7.933], [1.578, 14.69, 7.933], [1.817, 0.059, 7.935], [4.347, 4.441, 7.935], [1.817, 8.822, 7.935], [4.347, 13.204, 7.935], [0.0, 0.0, 8.788], [2.53, 4.382, 8.788], [0.0, 8.764, 8.788], [2.53, 13.145, 8.788], [2.511, 1.447, 9.525], [-0.035, 5.841, 9.504], [2.53, 10.245, 9.472], [0.006, 14.566, 9.481], [3.326, 2.993, 10.625], [0.886, 7.374, 10.366], [3.413, 11.824, 10.34], [0.831, 16.228, 10.358], [0.691, 1.48, 10.514], [3.18, 5.669, 10.444], [0.714, 10.135, 10.326], [3.263, 14.57, 10.358], [0.824, 4.328, 10.628], [3.482, 8.649, 10.314], [0.987, 13.032, 10.34], [3.484, 17.48, 10.431], [5.029, 2.871, 11.478], [2.555, 7.361, 11.244], [5.071, 11.681, 11.24], [2.507, 16.0, 11.266], [5.049, 17.432, 11.68], [2.454, 4.387, 11.76], [5.092, 8.779, 11.632], [2.538, 13.083, 11.672], [4.011, 4.105, 12.925], [1.679, 8.6, 12.489], [4.208, 12.993, 12.49], [1.624, 17.311, 12.536], [1.483, 3.108, 12.789], [4.139, 7.378, 12.433], [1.618, 11.729, 12.528], [4.056, 16.186, 12.633], [4.483, 1.405, 12.882], [1.939, 5.914, 12.842], [4.376, 10.246, 12.483], [1.798, 14.619, 12.472], [2.474, 1.409, 13.093], [5.024, 5.819, 13.082], [2.592, 10.161, 13.257], [5.038, 14.608, 13.213], [4.821, 18.71, 14.812], [6.58, 16.236, 15.224], [8.933, 21.479, 14.897], [6.032, 26.412, 15.295], [7.155, 23.692, 14.801], [4.383, 28.738, 15.286], [8.194, 31.365, 15.325], [7.398, 18.799, 15.544], [4.046, 16.25, 15.161], [6.372, 21.134, 15.224], [8.547, 26.225, 15.335], [4.67, 23.988, 15.443], [6.929, 28.934, 15.323], [5.658, 31.194, 15.416], [7.002, 20.166, 17.502], [8.435, 17.483, 17.393], [5.551, 22.525, 17.33], [7.737, 27.577, 17.365], [4.167, 25.144, 17.522], [6.291, 30.054, 17.502], [4.806, 32.594, 17.349], [5.874, 17.56, 17.31], [7.338, 32.581, 17.395], [4.453, 20.033, 17.205], [6.703, 25.018, 17.317], [8.08, 22.568, 17.243], [5.214, 27.572, 17.4], [8.816, 30.068, 17.402], [5.189, 18.807, 19.485], [6.635, 16.303, 19.485], [8.803, 21.311, 19.485], [5.912, 26.319, 19.485], [7.357, 23.815, 19.485], [4.466, 28.822, 19.485], [8.08, 31.326, 19.485], [7.719, 18.807, 19.485], [4.105, 16.303, 19.485], [6.273, 21.311, 19.485], [8.442, 26.318, 19.485], [4.828, 23.815, 19.485], [6.996, 28.822, 19.485], [5.55, 31.326, 19.485], [6.996, 20.059, 21.59], [8.442, 17.555, 21.59], [5.55, 22.563, 21.59], [7.719, 27.57, 21.59], [4.105, 25.067, 21.59], [6.273, 30.074, 21.59], [4.828, 32.578, 21.59], [5.912, 17.555, 21.59], [7.357, 32.578, 21.59], [4.466, 20.059, 21.59], [6.635, 25.067, 21.59], [8.08, 22.563, 21.59], [5.189, 27.57, 21.59], [8.803, 30.074, 21.59]]}, "structure_relaxed_by_DFT": {"cell_angstrom": [[5.06, 0.0, 0.0], [0.0, 17.527, 0.0], [0.0, 0.0, 27.09]], "elements": ["Zn", "Zn", "Zn", "Zn", "O", "O", "O", "O", "O", "O", "O", "O", "O", "O", "O", "O", "Ti", "Ti", "Ti", "Ti", "Ti", "Ti", "Ti", "Ti", "O", "O", "O", "O", "O", "O", "O", "O", "O", "O", "O", "O", "Zn", "Zn", "Zn", "Zn", "Zn", "Zn", "Zn", "Zn", "O", "O", "O", "O", "O", "O", "O", "O", "O", "O", "O", "O", "Ti", "Ti", "Ti", "Ti", "Ti", "Ti", "Ti", "Ti", "O", "O", "O", "O", "O", "O", "O", "O", "O", "O", "O", "O", "Zn", "Zn", "Zn", "Zn", "Al", "Al", "Al", "Al", "Al", "Al", "Al", "Ru", "Ru", "Ru", "Ru", "Ru", "Ru", "Ru", "Al", "Al", "Al", "Al", "Al", "Al", "Al", "Ru", "Ru", "Ru", "Ru", "Ru", "Ru", "Ru", "Al", "Al", "Al", "Al", "Al", "Al", "Al", "Ru", "Ru", "Ru", "Ru", "Ru", "Ru", "Ru", "Al", "Al", "Al", "Al", "Al", "Al", "Al", "Ru", "Ru", "Ru", "Ru", "Ru", "Ru", "Ru"], "positions_angstrom": [[0.001, 0.003, 5.5], [2.53, 4.385, 5.5], [0.001, 8.767, 5.5], [2.53, 13.149, 5.5], [0.886, 1.63, 5.746], [3.416, 6.012, 5.746], [0.886, 10.393, 5.746], [3.416, 14.775, 5.746], [0.681, 4.337, 5.747], [3.211, 8.719, 5.747], [0.681, 13.1, 5.747], [3.211, 17.482, 5.747], [3.498, 2.807, 5.749], [0.969, 7.189, 5.749], [3.498, 11.571, 5.749], [0.969, 15.952, 5.749], [2.531, 1.464, 6.578], [0.001, 5.846, 6.578], [2.531, 10.228, 6.578], [0.001, 14.61, 6.578], [5.059, 2.924, 7.065], [2.53, 7.306, 7.065], [5.059, 11.687, 7.065], [2.53, 16.069, 7.065], [1.673, 2.784, 7.934], [4.202, 7.166, 7.934], [1.673, 11.547, 7.934], [4.202, 15.929, 7.934], [4.108, 1.545, 7.933], [1.578, 5.926, 7.933], [4.108, 10.308, 7.933], [1.578, 14.69, 7.933], [1.817, 0.059, 7.935], [4.347, 4.441, 7.935], [1.817, 8.822, 7.935], [4.347, 13.204, 7.935], [0.0, 0.0, 8.788], [2.53, 4.382, 8.788], [0.0, 8.764, 8.788], [2.53, 13.145, 8.788], [2.511, 1.454, 9.548], [-0.04, 5.839, 9.523], [2.534, 10.254, 9.494], [0.014, 14.569, 9.509], [3.334, 3.014, 10.574], [0.882, 7.395, 10.323], [3.422, 11.841, 10.324], [0.838, 16.232, 10.341], [0.685, 1.476, 10.477], [3.179, 5.685, 10.411], [0.71, 10.154, 10.296], [3.266, 14.576, 10.337], [0.849, 4.323, 10.566], [3.487, 8.659, 10.278], [1.007, 13.027, 10.321], [3.502, 17.475, 10.401], [5.036, 2.893, 11.436], [2.556, 7.365, 11.22], [5.076, 11.687, 11.244], [2.51, 16.015, 11.254], [5.051, 17.457, 11.677], [2.466, 4.398, 11.752], [5.093, 8.788, 11.602], [2.546, 13.095, 11.668], [4.035, 4.126, 12.854], [1.677, 8.612, 12.438], [4.22, 13.016, 12.46], [1.639, 17.342, 12.489], [1.492, 3.117, 12.745], [4.132, 7.4, 12.383], [1.628, 11.736, 12.522], [4.054, 16.21, 12.629], [4.493, 1.427, 12.848], [1.938, 5.933, 12.795], [4.377, 10.259, 12.444], [1.803, 14.633, 12.435], [2.481, 1.421, 13.134], [5.014, 5.878, 13.117], [2.605, 10.138, 13.263], [5.054, 14.621, 13.21], [4.905, 18.748, 14.776], [6.58, 16.222, 15.182], [8.976, 21.493, 14.825], [6.057, 26.44, 15.249], [7.166, 23.658, 14.765], [4.338, 28.663, 15.257], [8.238, 31.4, 15.295], [7.488, 18.773, 15.569], [4.057, 16.306, 15.11], [6.415, 21.08, 15.194], [8.556, 26.144, 15.32], [4.684, 23.938, 15.493], [6.895, 28.982, 15.274], [5.684, 31.206, 15.412], [6.974, 20.156, 17.493], [8.469, 17.431, 17.398], [5.553, 22.475, 17.343], [7.735, 27.582, 17.334], [4.177, 25.169, 17.521], [6.287, 30.034, 17.478], [4.811, 32.599, 17.335], [5.909, 17.581, 17.26], [7.335, 32.576, 17.353], [4.416, 20.004, 17.177], [6.702, 24.999, 17.274], [8.08, 22.561, 17.174], [5.213, 27.562, 17.359], [8.816, 30.062, 17.353], [5.182, 18.797, 19.444], [6.628, 16.293, 19.444], [8.796, 21.301, 19.444], [5.905, 26.308, 19.444], [7.351, 23.804, 19.444], [4.46, 28.812, 19.444], [8.073, 31.316, 19.444], [7.712, 18.797, 19.444], [4.098, 16.293, 19.444], [6.266, 21.301, 19.444], [8.435, 26.308, 19.444], [4.821, 23.804, 19.444], [6.989, 28.812, 19.444], [5.544, 31.316, 19.444], [6.989, 20.049, 21.549], [8.435, 17.545, 21.549], [5.544, 22.553, 21.549], [7.712, 27.56, 21.549], [4.098, 25.056, 21.549], [6.266, 30.064, 21.549], [4.821, 32.568, 21.549], [5.905, 17.545, 21.549], [7.351, 32.568, 21.549], [4.46, 20.049, 21.549], [6.628, 25.056, 21.549], [8.073, 22.552, 21.549], [5.182, 27.56, 21.549], [8.796, 30.064, 21.549]]}, "notes_on_the_results": {"warnings": ["The ceramic's top, from which the height is taken, is at its highest Zn, and 0.48 Å above the bare face's. Of the atoms in its outer 1 Å, 4 of 4 Zn have risen by 0.33 to 0.48 Å, 4 of 12 O have risen by 0.20 to 0.31 Å and 4 of 12 O have sunk by 0.10 to 0.16 Å. The rest have kept their heights within 0.1 Å.", "By PET-MAD's energies of known phases, these two would react, by 0.24 eV an atom. This is their contact before any new phase has grown."]}, "run_times": ["search of a film's placings with PET-MAD (136 atoms): 142 s on 16 vCPUs (AMD EPYC).", "r²SCAN+rVV10 relaxation of a slab, 5 runs (56 to 136 atoms): 64 to 485 s each on 16 vCPUs (AMD EPYC, Intel Xeon).", "r²SCAN+rVV10 levels of a slab (136 atoms): 97 s on 16 vCPUs (Intel Xeon)."]}